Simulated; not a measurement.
{"series": "A free film of cubic (fluorite, Fm-3m) CeO2 with (110) faces, at its crystal's own lattice, bare", "what_changes": "the thickness", "about": "These values are gathered from the members' own records, and the series may have further members that aren't given here. A pair of members is compared in the methods that have both. The methods disagree on it if two put it in opposite orders, each by more than any stated margin, and it's otherwise too close to tell if one is within that margin. Signs are counted likewise. A percentage is null where the mean size is within the margin. Agreement between methods doesn't show that they're right.", "quantities": [{"quantity": "the mean surface energy of its two faces, in J/m²", "methods_and_checks": ["Single points, in VASP unless another code is named, on r²SCAN+rVV10 structures that the learned potential PET-MAD searched, at 0 K with static nuclei. One-shot HSE06 is HSE06's energy and levels on r²SCAN+rVV10's orbitals, without self-consistency. r²SCAN+rVV10's bare surface energies, as means over Wulff shapes, against 17 measured on oxides, nearly all by calorimetry on powders: 28% off on average (our mark is 25%), and 7 are too large in size; the changes between them are 79% off (mark 50%), and 37 of 49 go the right way. This missed our marks. The measurements disagree too: monoclinic ZrO2 has 3.45 J/m² by its heat of solution (Radha et al., 2009), and 1.93 by that of adsorbing water (Drazin and Castro, 2015). r²SCAN+rVV10's shifts of the outer atoms, against 18 from diffraction on TiO2, Al2O3, MgO and ZnO: 64% off on average (our mark is 40%), and 12 are too large in size; 16 of 18 have the right sign. This missed our marks. A search with twice the effort, from another seed, found a lower form, by over 0.02 J/m², in 0 of 40 bare films that keep their phase. The largest gain was 0.00 J/m², or 0% of their mean surface energy. The records give the forms so found, but a film with no such start may have missed as much."], "members": [{"member": "3 layers", "r²SCAN+rVV10": 1.496, "r²SCAN": 1.293, "PBEsol": 1.232, "LDA": 1.421, "one-shot HSE06": 1.264, "HSE06": 1.272}, {"member": "4 layers", "r²SCAN+rVV10": 1.397, "r²SCAN": 1.186, "PBEsol": 1.121, "LDA": 1.307, "one-shot HSE06": 1.114, "HSE06": 1.122}, {"member": "5 layers", "r²SCAN+rVV10": 1.448, "r²SCAN": 1.234, "PBEsol": 1.172, "LDA": 1.359, "one-shot HSE06": 1.187, "HSE06": 1.194}, {"member": "7 layers", "r²SCAN+rVV10": 1.439, "r²SCAN": 1.222, "PBEsol": 1.159, "LDA": 1.347, "one-shot HSE06": 1.168, "HSE06": 1.176}, {"member": "8 layers", "r²SCAN+rVV10": 1.435, "r²SCAN": 1.217, "PBEsol": 1.154, "LDA": 1.341, "one-shot HSE06": 1.162, "HSE06": 1.169}, {"member": "9 layers", "r²SCAN+rVV10": 1.437, "r²SCAN": 1.219, "PBEsol": 1.156, "LDA": 1.343, "one-shot HSE06": 1.166}, {"member": "12 layers", "r²SCAN+rVV10": 1.436, "r²SCAN": 1.218, "PBEsol": 1.154, "LDA": 1.339, "one-shot HSE06": 1.162}], "agreement": {"margin": 0.02, "all methods": {"on_each_member's_sign": {"agree": 7, "disagree": 0}, "on_each_pair's_order": {"agree": 11, "disagree": 0, "too_close_to_tell": 10}}, "r²SCAN against r²SCAN+rVV10": {"on_each_member's_sign": {"agree": 7, "disagree": 0}, "on_each_pair's_order": {"agree": 11, "disagree": 0, "too_close_to_tell": 10}, "mean_difference": -0.214, "mean_absolute_difference_as_percent_of_the_mean_size": 14.9, "mean_absolute_difference_in_changes_between_members_as_percent_of_their_mean_size": 19.3}, "PBEsol against r²SCAN+rVV10": {"on_each_member's_sign": {"agree": 7, "disagree": 0}, "on_each_pair's_order": {"agree": 11, "disagree": 0, "too_close_to_tell": 10}, "mean_difference": -0.277, "mean_absolute_difference_as_percent_of_the_mean_size": 19.2, "mean_absolute_difference_in_changes_between_members_as_percent_of_their_mean_size": 21.2}, "LDA against r²SCAN+rVV10": {"on_each_member's_sign": {"agree": 7, "disagree": 0}, "on_each_pair's_order": {"agree": 11, "disagree": 0, "too_close_to_tell": 10}, "mean_difference": -0.0901, "mean_absolute_difference_as_percent_of_the_mean_size": 6.3, "mean_absolute_difference_in_changes_between_members_as_percent_of_their_mean_size": 24.5}, "one-shot HSE06 against r²SCAN+rVV10": {"on_each_member's_sign": {"agree": 7, "disagree": 0}, "on_each_pair's_order": {"agree": 11, "disagree": 0, "too_close_to_tell": 10}, "mean_difference": -0.266, "mean_absolute_difference_as_percent_of_the_mean_size": 18.5, "mean_absolute_difference_in_changes_between_members_as_percent_of_their_mean_size": 55.5}, "HSE06 against r²SCAN+rVV10": {"on_each_member's_sign": {"agree": 5, "disagree": 0}, "on_each_pair's_order": {"agree": 7, "disagree": 0, "too_close_to_tell": 3}, "mean_difference": -0.256, "mean_absolute_difference_as_percent_of_the_mean_size": 17.8, "mean_absolute_difference_in_changes_between_members_as_percent_of_their_mean_size": 54.0}}}, {"quantity": "the film's energy over the compound's usual crystal, in meV per cation", "methods_and_checks": ["Single points, in VASP unless another code is named, on r²SCAN+rVV10 structures that the learned potential PET-MAD searched, at 0 K with static nuclei. One-shot HSE06 is HSE06's energy and levels on r²SCAN+rVV10's orbitals, without self-consistency. r²SCAN+rVV10's bare surface energies, as means over Wulff shapes, against 17 measured on oxides, nearly all by calorimetry on powders: 28% off on average (our mark is 25%), and 7 are too large in size; the changes between them are 79% off (mark 50%), and 37 of 49 go the right way. This missed our marks. The measurements disagree too: monoclinic ZrO2 has 3.45 J/m² by its heat of solution (Radha et al., 2009), and 1.93 by that of adsorbing water (Drazin and Castro, 2015). r²SCAN+rVV10's shifts of the outer atoms, against 18 from diffraction on TiO2, Al2O3, MgO and ZnO: 64% off on average (our mark is 40%), and 12 are too large in size; 16 of 18 have the right sign. This missed our marks. A search with twice the effort, from another seed, found a lower form, by over 0.02 J/m², in 0 of 40 bare films that keep their phase. The largest gain was 0.00 J/m², or 0% of their mean surface energy. The records give the forms so found, but a film with no such start may have missed as much."], "members": [{"member": "3 layers", "r²SCAN+rVV10": 1296.2, "r²SCAN": 1120.2, "PBEsol": 1067.3, "LDA": 1231.6, "one-shot HSE06": 1095.6, "HSE06": 1102.3}, {"member": "4 layers", "r²SCAN+rVV10": 907.8, "r²SCAN": 770.7, "PBEsol": 728.7, "LDA": 849.2, "one-shot HSE06": 723.9, "HSE06": 729.0}, {"member": "5 layers", "r²SCAN+rVV10": 752.9, "r²SCAN": 641.6, "PBEsol": 609.1, "LDA": 706.7, "one-shot HSE06": 617.2, "HSE06": 620.7}, {"member": "7 layers", "r²SCAN+rVV10": 534.4, "r²SCAN": 453.8, "PBEsol": 430.6, "LDA": 500.3, "one-shot HSE06": 433.6, "HSE06": 436.7}, {"member": "8 layers", "r²SCAN+rVV10": 466.2, "r²SCAN": 395.5, "PBEsol": 375.1, "LDA": 435.8, "one-shot HSE06": 377.7, "HSE06": 379.8}, {"member": "9 layers", "r²SCAN+rVV10": 415.0, "r²SCAN": 352.1, "PBEsol": 333.9, "LDA": 387.9, "one-shot HSE06": 336.9}, {"member": "12 layers", "r²SCAN+rVV10": 311.1, "r²SCAN": 263.9, "PBEsol": 249.9, "LDA": 290.0, "one-shot HSE06": 251.8}], "agreement": {"margin": 3.0, "all methods": {"on_each_member's_sign": {"agree": 7, "disagree": 0}, "on_each_pair's_order": {"agree": 21, "disagree": 0}}, "r²SCAN against r²SCAN+rVV10": {"on_each_member's_sign": {"agree": 7, "disagree": 0}, "on_each_pair's_order": {"agree": 21, "disagree": 0}, "mean_difference": -98.0, "mean_absolute_difference_as_percent_of_the_mean_size": 14.6, "mean_absolute_difference_in_changes_between_members_as_percent_of_their_mean_size": 13.6}, "PBEsol against r²SCAN+rVV10": {"on_each_member's_sign": {"agree": 7, "disagree": 0}, "on_each_pair's_order": {"agree": 21, "disagree": 0}, "mean_difference": -127.0, "mean_absolute_difference_as_percent_of_the_mean_size": 19.0, "mean_absolute_difference_in_changes_between_members_as_percent_of_their_mean_size": 17.8}, "LDA against r²SCAN+rVV10": {"on_each_member's_sign": {"agree": 7, "disagree": 0}, "on_each_pair's_order": {"agree": 21, "disagree": 0}, "mean_difference": -40.3, "mean_absolute_difference_as_percent_of_the_mean_size": 6.0, "mean_absolute_difference_in_changes_between_members_as_percent_of_their_mean_size": 5.0}, "one-shot HSE06 against r²SCAN+rVV10": {"on_each_member's_sign": {"agree": 7, "disagree": 0}, "on_each_pair's_order": {"agree": 21, "disagree": 0}, "mean_difference": -121.0, "mean_absolute_difference_as_percent_of_the_mean_size": 18.1, "mean_absolute_difference_in_changes_between_members_as_percent_of_their_mean_size": 16.1}, "HSE06 against r²SCAN+rVV10": {"on_each_member's_sign": {"agree": 5, "disagree": 0}, "on_each_pair's_order": {"agree": 10, "disagree": 0}, "mean_difference": -138.0, "mean_absolute_difference_as_percent_of_the_mean_size": 17.4, "mean_absolute_difference_in_changes_between_members_as_percent_of_their_mean_size": 14.6}}}, {"quantity": "the film's gap, in eV", "methods_and_checks": ["Single points, in VASP unless another code is named, on r²SCAN+rVV10 structures that the learned potential PET-MAD searched, at 0 K with static nuclei. One-shot HSE06 is HSE06's energy and levels on r²SCAN+rVV10's orbitals, without self-consistency. The crystals' ionisation energies in HSE06, one-shot or self-consistent, against 9 from photoemission on oxides and GaN: 7% off on average (our mark is 10%), and 3 are too large in size; the changes between them are 71% off (mark 50%), and 24 of 27 go the right way. This missed our marks. A search with twice the effort, from another seed, found a lower form, by over 0.02 J/m², in 0 of 40 bare films that keep their phase. The largest gain was 0.00 J/m², or 0% of their mean surface energy. The records give the forms so found, but a film with no such start may have missed as much. One-shot gaps are wider than self-consistent ones by 10% in TiO2, 32% in CeO2, and within 5% of them in our other compounds that had both."], "members": [{"member": "3 layers", "r²SCAN+rVV10": 1.59, "one-shot HSE06": 3.84, "HSE06": 2.83}, {"member": "4 layers", "r²SCAN+rVV10": 1.88, "one-shot HSE06": 4.18, "HSE06": 3.15}, {"member": "5 layers", "r²SCAN+rVV10": 1.75, "one-shot HSE06": 4.03, "HSE06": 2.99}, {"member": "7 layers", "r²SCAN+rVV10": 1.77, "one-shot HSE06": 4.05, "HSE06": 3.01}, {"member": "8 layers", "r²SCAN+rVV10": 1.79, "one-shot HSE06": 4.08, "HSE06": 3.03}, {"member": "9 layers", "r²SCAN+rVV10": 1.77, "one-shot HSE06": 4.06}, {"member": "12 layers", "r²SCAN+rVV10": 1.78, "one-shot HSE06": 4.07}], "agreement": {"margin": 0.05, "all methods": {"on_each_member's_sign": {"agree": 7, "disagree": 0}, "on_each_pair's_order": {"agree": 11, "disagree": 0, "too_close_to_tell": 10}}, "one-shot HSE06 against r²SCAN+rVV10": {"on_each_member's_sign": {"agree": 7, "disagree": 0}, "on_each_pair's_order": {"agree": 11, "disagree": 0, "too_close_to_tell": 10}, "mean_difference": 2.28, "mean_absolute_difference_as_percent_of_the_mean_size": 129.6, "mean_absolute_difference_in_changes_between_members_as_percent_of_their_mean_size": 18.7}, "HSE06 against r²SCAN+rVV10": {"on_each_member's_sign": {"agree": 5, "disagree": 0}, "on_each_pair's_order": {"agree": 7, "disagree": 0, "too_close_to_tell": 3}, "mean_difference": 1.25, "mean_absolute_difference_as_percent_of_the_mean_size": 71.0, "mean_absolute_difference_in_changes_between_members_as_percent_of_their_mean_size": 9.7}}}, {"quantity": "the crystal's ionisation energy through the film's faces, as their mean, in eV", "methods_and_checks": ["Single points, in VASP unless another code is named, on r²SCAN+rVV10 structures that the learned potential PET-MAD searched, at 0 K with static nuclei. One-shot HSE06 is HSE06's energy and levels on r²SCAN+rVV10's orbitals, without self-consistency. The crystals' ionisation energies in HSE06, one-shot or self-consistent, against 9 from photoemission on oxides and GaN: 7% off on average (our mark is 10%), and 3 are too large in size; the changes between them are 71% off (mark 50%), and 24 of 27 go the right way. This missed our marks. A search with twice the effort, from another seed, found a lower form, by over 0.02 J/m², in 0 of 40 bare films that keep their phase. The largest gain was 0.00 J/m², or 0% of their mean surface energy. The records give the forms so found, but a film with no such start may have missed as much. One-shot gaps are wider than self-consistent ones by 10% in TiO2, 32% in CeO2, and within 5% of them in our other compounds that had both."], "members": [{"member": "3 layers", "r²SCAN+rVV10": 5.31, "one-shot HSE06": 5.83, "HSE06": 5.92}, {"member": "4 layers", "r²SCAN+rVV10": 5.54, "one-shot HSE06": 6.08, "HSE06": 6.15}, {"member": "5 layers", "r²SCAN+rVV10": 5.48, "one-shot HSE06": 6.01, "HSE06": 6.08}, {"member": "7 layers", "r²SCAN+rVV10": 5.5, "one-shot HSE06": 6.03, "HSE06": 6.11}, {"member": "8 layers", "r²SCAN+rVV10": 5.51, "one-shot HSE06": 6.04, "HSE06": 6.12}, {"member": "9 layers", "r²SCAN+rVV10": 5.5, "one-shot HSE06": 6.03}, {"member": "12 layers", "r²SCAN+rVV10": 5.5, "one-shot HSE06": 6.03}], "agreement": {"margin": 0.05, "all methods": {"on_each_member's_sign": {"agree": 7, "disagree": 0}, "on_each_pair's_order": {"agree": 7, "disagree": 0, "too_close_to_tell": 14}}, "one-shot HSE06 against r²SCAN+rVV10": {"on_each_member's_sign": {"agree": 7, "disagree": 0}, "on_each_pair's_order": {"agree": 7, "disagree": 0, "too_close_to_tell": 14}, "mean_difference": 0.53, "mean_absolute_difference_as_percent_of_the_mean_size": 9.7, "mean_absolute_difference_in_changes_between_members_as_percent_of_their_mean_size": 8.0}, "HSE06 against r²SCAN+rVV10": {"on_each_member's_sign": {"agree": 5, "disagree": 0}, "on_each_pair's_order": {"agree": 5, "disagree": 0, "too_close_to_tell": 5}, "mean_difference": 0.608, "mean_absolute_difference_as_percent_of_the_mean_size": 11.1, "mean_absolute_difference_in_changes_between_members_as_percent_of_their_mean_size": 4.1}}}, {"quantity": "the mean surface stress, in N/m", "methods_and_checks": ["Single points, in VASP unless another code is named, on r²SCAN+rVV10 structures that the learned potential PET-MAD searched, at 0 K with static nuclei. One-shot HSE06 is HSE06's energy and levels on r²SCAN+rVV10's orbitals, without self-consistency. It hasn't been checked against measurements. A search with twice the effort, from another seed, found a lower form, by over 0.02 J/m², in 0 of 40 bare films that keep their phase. The largest gain was 0.00 J/m², or 0% of their mean surface energy. The records give the forms so found, but a film with no such start may have missed as much."], "members": [{"member": "3 layers", "r²SCAN+rVV10": 2.08}, {"member": "4 layers", "r²SCAN+rVV10": 1.14}, {"member": "5 layers", "r²SCAN+rVV10": 1.69}, {"member": "7 layers", "r²SCAN+rVV10": 1.57}, {"member": "8 layers", "r²SCAN+rVV10": 1.45}, {"member": "9 layers", "r²SCAN+rVV10": 1.49}, {"member": "12 layers", "r²SCAN+rVV10": 1.42}]}]}